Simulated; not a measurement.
{"formula": "Li2YPuS4", "space_group": "P2/m", "property": "Bader charges", "method": {"name": "r²SCAN, with Bader's analysis of the density", "program": "our DFT code", "known_error": "In our tests on over 100 crystals, our DFT code's and VASP's mean charges of an element differed by 0.01 e in the median, and by about 0.3 e at most, in perchlorates, where our DFT code's match a calculation with all the electrons."}, "notes": ["A Bader charge is not an oxidation state: in a salt it's usually smaller, and in an alloy it also counts how the atoms share the space.", "Our own script averages the atoms' charges, and gives any maximum of the density on a bond between two like atoms of a non-metal or metalloid to those atoms.", "The values leave out spin–orbit coupling.", "The remaining notes are on the crystal's structure and ground state.", "A partly filled 5f shell has several states in r²SCAN, and a calculation can end in one that is up to 0.1 eV per atom above the lowest, with another gap and another ranking of the magnetic orders.", "r²SCAN puts the filled 5f levels of plutonium too high and the empty ones too low, so the real gap may be much wider than r²SCAN's.", "r²SCAN can choose the wrong magnetic order, or give one to a crystal that really has none."], "caution": "The crystal's structure or ground state is in some doubt; see the notes after the results.", "values": {"mean_charges_e": {"Li": 0.91, "Y": 2.02, "Pu": 1.81, "S": -1.41}, "mean_basin_volumes_Å3": {"Li": 4.0, "Y": 14.3, "Pu": 19.9, "S": 31.4}}, "structure": {"cell": {"a": 6.578, "b": 3.973, "c": 6.855, "beta": 110.44}, "sites": [["Li", "1a", 0, 0, 0], ["Li", "1f", 0, 0.5, 0.5], ["Y", "1e", 0.5, 0.5, 0], ["Pu", "1g", 0.5, 0, 0.5], ["S", "2m", 0.2497, 0, 0.7541], ["S", "2n", 0.2479, 0.5, 0.2443]], "relaxed_in": "r²SCAN", "starting_structure": "a calculated one from the Alexandria database"}, "ground_state": {"method": "r²SCAN", "program": "our DFT code", "energy_above_hull_meV_per_atom": 10, "magnetic_order": "ferromagnetic", "kind_of_order_is_decided_in_this_method": false}, "notes_on_the_results": {"notes": ["The remaining notes are on the crystal's structure and ground state.", "The ground state's moments on plutonium are the spins alone, without the orbital moments that spin–orbit coupling brings. The real moments on plutonium, and their order, may be quite different, or they may vanish.", "The magnetic order is undecided, since the lowest states are too close to rank with confidence.", "The gap depends on the order: in r²SCAN and on the same k-points, another state, with opposed spins and no net moment, has a gap that is 0.32 eV wider."]}, "run_times": {"this_property": ["Our DFT code, r²SCAN single point with Bader charges (8 atoms, 240 k-points, spin-polarised): 65 s on 16 vCPUs (Intel Xeon)."]}}